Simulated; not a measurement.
{"material": "LaOs₂ on CdTe(001)", "family": "metallic compounds on III–V and II–VI semiconductors", "design": {"semiconductor": "CdTe", "face": "(001)", "contact": "LaOs2"}, "name": "LaOs₂ on CdTe(001)", "semiconductor": "CdTe", "semiconductor_face": "(001)", "contact": "LaOs2", "contact_structure": "relaxed from COD 1537874", "contact_space_group": "Fd-3m", "spin": "none, so any magnetic order is left out", "terminating_element": null, "segregated_element": null, "method": "Periodic cells of alternating semiconductor and contact, each with two interfaces and its own orientation of the contact, which takes the strain. The learned potential PET-MAD chose each cell's endings and arrangement. Our DFT code then relaxed all but the semiconductor's middle in r²SCAN (PAW, 480 eV). A barrier joins r²SCAN's Fermi level to the bulk's HSE06 band edges through the electrostatic potential in that middle, with spin–orbit coupling in the valence edge. It and the interface energy are means of the cell's two interfaces. The interface energy is against the bulk semiconductor and the strained contact, whose strain energy is the learned potential's, at the chemical potentials given, which are in the middle of any range that is left free, and against the pure element for any added atoms. That with no reservoir has each cell at the potentials that favour it least, of those that the two crystals allow. A relaxation has settled once its forces are under 0.12 eV/Å and the next step promises under 0.03 eV, or once they are under 0.35 eV/Å and two steps have gained under 0.03 eV.", "check_against_measurements": {"summary": "This method failed its comparison with measurements on such contacts. Against 47 published barriers of cleanly laid contacts on III–V crystals, nearly all pure metals and two on an antimony-covered face, it was 0.30 eV off (root mean square), and 0.19 eV too low on average. The difference between two contacts on one crystal was 0.22 eV off, which is worse than the 0.17 eV of predicting none, though the difference between two semiconductors under one metal did beat that. These compounds, the ordered alloys and interface energies are unchecked. So these values are this method's, and aren't known to be a real contact's.", "properties": {}}, "notes": ["every interface is clean and at 0 K; the search lets the outer 3 to 4 Å of each crystal mix, which for a reactive metal can take up most or all of the contact, as that may be only 11 Å thick", "the search is short and can miss the lowest arrangement, and the barriers have no image lowering or band bending", "the k-mesh is shifted to leave out the zone's centre, so states at a band's very edge aren't sampled; a negative barrier means that the Fermi level lies in the band, and its size is rough", "VASP supplied the band edges' small steps from the k-mesh to the true extrema, and the spin–orbit shift", "the comparison with measurements above has no II–VI crystal; in a separate one, electron barriers on ZnS, ZnTe and CdTe were nearly 0.4 eV too low"], "caution": "Some of these results are doubtful; see the notes after them.", "electron_barrier_eV": -0.17, "hole_barrier_eV": 1.41, "hse06_band_gap_eV": 1.24, "interface_energy_J_per_m2": -0.74, "interface_energy_with_no_reservoir_J_per_m2": -0.46, "values_are": "means over the cells", "cells_without_a_result": 0, "barrier_standard_error_eV": 0.55, "barrier_standard_error_is": "from the difference between a cell's two interfaces", "chemical_potentials_against_the_elements_eV": {"Cd": -0.57, "Te": -0.57, "La": -0.05, "Os": -0.02}, "cells": [{"contact_face": "(100)", "contact_strains_percent": [-5.0, -5.0], "area_angstrom2": 107.6, "formula": "Cd35La35Os56Te41", "electron_barrier_eV": -0.17, "hole_barrier_eV": 1.41, "interface_energy_J_per_m2": -0.74, "rough_electron_barriers_at_the_semiconductors_upper_and_lower_faces_from_the_field_in_its_middle_eV": [-0.71, 0.38], "k_mesh": [4, 4, 1], "largest_force_eV_per_angstrom": 0.112, "relaxation_settled": true, "thickest_mixed_layer_angstrom": 3.5, "contact_atoms": 91, "contact_atoms_over_3.6_angstrom_from_the_semiconductors": 63, "structure_from_the_learned_potential": {"lattice_angstrom": [[4.639, 9.278, 0.0], [-9.278, 4.639, 0.0], [-4.402, 2.182, 41.793]], "species": ["Os", "Os", "Os", "Os", "Os", "Os", "Os", "Os", "La", "La", "La", "La", "Os", "Os", "Os", "Os", "Os", "Os", "Os", "La", "La", "Te", "Os", "La", "Te", "La", "Te", "Cd", "Te", "Te", "Te", "Cd", "La", "Cd", "Cd", "Cd", "Te", "Te", "Te", "Te", "Te", "Cd", "Cd", "Cd", "Cd", "Cd", "Te", "Te", "Te", "Te", "Te", "Cd", "Cd", "Cd", "Cd", "Cd", "Te", "Te", "Te", "Te", "Te", "Cd", "Cd", "Cd", "Cd", "Cd", "Te", "Te", "Te", "Te", "Te", "Cd", "Cd", "Cd", "Cd", "Cd", "Te", "Te", "Te", "Te", "Te", "Cd", "Cd", "Cd", "Cd", "Cd", "Te", "Te", "Te", "Te", "Te", "La", "Cd", "La", "Cd", "Cd", "Cd", "Cd", "Te", "La", "Te", "Te", "Te", "Te", "La", "La", "La", "Os", "Os", "Os", "Os", "Os", "Os", "Os", "Os", "La", "La", "La", "La", "Os", "Os", "Os", "Os", "Os", "Os", "Os", "Os", "La", "La", "La", "La", "Os", "Os", "Os", "Os", "Os", "Os", "Os", "Os", "La", "La", "La", "La", "Os", "Os", "Os", "Os", "Os", "Os", "Os", "Os", "La", "La", "La", "La", "Os", "Os", "Os", "Os", "Os", "Os", "Os", "Os", "La", "La", "La", "La"], "cartesian_positions_angstrom": [[-6.338, 5.924, -17.127], [2.765, 7.196, -17.2], [-4.061, 10.509, -17.184], [-1.859, 9.55, -16.966], [0.605, 8.291, -16.991], [-1.692, 3.516, -16.99], [0.467, 2.356, -17.048], [-4.166, 4.781, -16.91], [0.649, 5.286, -16.166], [-4.281, 7.734, -15.592], [-1.407, 0.534, -15.518], [-6.779, 3.331, -15.752], [-1.239, 7.638, -15.249], [-0.104, 10.088, -15.204], [-3.533, 2.959, -15.22], [-2.272, 5.367, -15.198], [-5.513, 10.8, -15.208], [-7.444, 6.781, -14.986], [2.534, 4.391, -14.076], [1.117, 7.425, -13.47], [-0.572, 3.494, -13.449], [4.477, 7.651, -13.184], [-7.752, 5.066, -13.243], [-2.252, 10.085, -13.05], [-3.431, 1.261, -12.824], [-4.405, 4.545, -12.972], [-2.083, 6.819, -12.778], [-6.375, 7.085, -12.157], [2.204, 5.134, -11.433], [-6.762, 3.578, -11.056], [-2.137, 3.535, -10.649], [-4.021, 9.523, -9.973], [4.259, 9.69, -10.694], [-1.136, 9.345, -9.926], [0.107, 4.685, -9.432], [-4.604, 4.409, -9.254], [-4.785, 11.836, -8.391], [0.257, 2.188, -8.089], [0.021, 7.174, -8.268], [-4.561, 7.04, -8.354], [-0.045, 11.268, -7.94], [2.331, 6.968, -6.562], [-2.164, 2.303, -6.531], [-2.27, 6.962, -6.577], [-2.53, 11.622, -6.582], [-6.704, 6.954, -6.481], [2.32, 9.278, -4.92], [-2.32, 4.639, -4.92], [-2.32, 9.278, -4.92], [-6.959, 4.639, -4.92], [-6.959, 9.278, -4.92], [-4.639, 9.278, -3.28], [0.0, 0.0, -3.28], [0.0, 4.639, -3.28], [0.0, 9.278, -3.28], [-4.639, 4.639, -3.28], [-4.639, 11.598, -1.64], [0.0, 2.32, -1.64], [0.0, 6.959, -1.64], [0.0, 11.598, -1.64], [-4.639, 6.959, -1.64], [-2.32, 6.959, 0.0], [-2.32, 11.598, 0.0], [-6.959, 6.959, 0.0], [2.32, 6.959, 0.0], [-2.32, 2.32, 0.0], [-2.32, 9.278, 1.64], [-6.959, 4.639, 1.64], [-6.959, 9.278, 1.64], [2.32, 9.278, 1.64], [-2.32, 4.639, 1.64], [0.0, 4.639, 3.28], [0.0, 9.278, 3.28], [-4.639, 4.639, 3.28], [-4.639, 9.278, 3.28], [0.0, 0.0, 3.28], [0.0, 6.959, 4.92], [0.0, 11.598, 4.92], [-4.639, 6.959, 4.92], [-4.639, 11.598, 4.92], [0.0, 2.32, 4.92], [-7.036, 6.836, 6.474], [2.356, 6.834, 6.482], [-2.338, 2.269, 6.584], [-2.275, 6.896, 6.395], [-2.284, 11.513, 6.608], [-2.299, 4.711, 8.157], [2.039, 9.138, 8.236], [2.24, 4.559, 8.238], [-6.897, 4.629, 8.328], [-2.284, 9.117, 8.414], [-4.612, 6.893, 9.021], [-4.776, 13.084, 9.587], [-0.077, 6.589, 9.626], [-4.789, 10.371, 9.672], [-4.577, 3.99, 10.554], [0.996, 10.555, 10.657], [-2.942, 6.34, 11.762], [0.296, 4.286, 11.782], [-2.0, 9.488, 11.925], [-5.096, 8.321, 11.99], [-1.077, 0.674, 12.132], [-2.337, 12.619, 12.262], [0.606, 7.886, 12.575], [-5.328, 11.339, 13.02], [-7.409, 6.399, 13.094], [-2.552, 3.585, 13.13], [2.461, 8.756, 14.429], [-4.329, 6.317, 14.399], [-3.361, 8.65, 14.466], [-2.331, 11.078, 14.521], [0.298, 4.076, 14.494], [-5.657, 4.011, 14.555], [1.397, 6.299, 14.642], [-0.954, 1.68, 14.667], [-1.436, 6.503, 14.994], [0.545, 10.713, 15.222], [-6.119, 8.689, 15.404], [-3.905, 13.354, 15.525], [-3.757, 4.609, 16.223], [-1.62, 3.474, 16.332], [3.058, 6.934, 16.457], [-6.221, 5.782, 16.379], [0.89, 2.346, 16.42], [-3.931, 10.511, 16.469], [-1.659, 9.171, 16.416], [0.713, 8.118, 16.573], [-1.507, 12.155, 17.491], [3.093, 9.856, 17.527], [-3.896, 7.506, 17.45], [0.712, 5.208, 17.524], [-2.147, 5.225, 18.455], [-6.776, 7.54, 18.559], [0.202, 9.865, 18.507], [-4.441, 12.169, 18.572], [-1.029, 7.508, 18.484], [-5.661, 9.885, 18.554], [-3.265, 2.871, 18.454], [-7.884, 5.229, 18.555], [-4.996, 5.206, 19.49], [-0.398, 2.903, 19.543], [-2.741, 9.84, 19.527], [1.909, 7.542, 19.58], [-0.418, 5.79, 20.606], [-5.059, 8.095, 20.598], [1.916, 10.452, 20.547], [-2.734, 12.783, 20.547], [-2.713, 6.946, 20.602], [1.936, 4.636, 20.573], [-0.413, 11.6, 20.566], [4.241, 9.283, 20.603], [-0.4, 8.698, 21.572], [-5.052, 11.032, 21.701], [-2.718, 4.049, 21.582], [-7.376, 6.395, 21.684], [-0.982, 1.712, 22.678], [-5.637, 4.072, 22.595], [1.292, 6.363, 22.647], [-3.297, 8.69, 22.607], [0.181, 4.085, 22.667], [-4.481, 6.374, 22.607], [2.552, 8.736, 22.661], [-2.151, 11.063, 22.582], [0.724, 11.028, 23.532], [-3.837, 13.354, 23.745], [-1.563, 6.34, 23.662], [-6.239, 8.729, 23.71]]}, "structure_relaxed_in_r2scan": {"lattice_angstrom": [[4.639, 9.278, 0.0], [-9.278, 4.639, 0.0], [-4.298, 2.042, 42.257]], "species": ["Os", "Os", "Os", "Os", "Os", "Os", "Os", "Os", "La", "La", "La", "La", "Os", "Os", "Os", "Os", "Os", "Os", "Os", "La", "La", "Te", "Os", "La", "Te", "La", "Te", "Cd", "Te", "Te", "Te", "Cd", "La", "Cd", "Cd", "Cd", "Te", "Te", "Te", "Te", "Te", "Cd", "Cd", "Cd", "Cd", "Cd", "Te", "Te", "Te", "Te", "Te", "Cd", "Cd", "Cd", "Cd", "Cd", "Te", "Te", "Te", "Te", "Te", "Cd", "Cd", "Cd", "Cd", "Cd", "Te", "Te", "Te", "Te", "Te", "Cd", "Cd", "Cd", "Cd", "Cd", "Te", "Te", "Te", "Te", "Te", "Cd", "Cd", "Cd", "Cd", "Cd", "Te", "Te", "Te", "Te", "Te", "La", "Cd", "La", "Cd", "Cd", "Cd", "Cd", "Te", "La", "Te", "Te", "Te", "Te", "La", "La", "La", "Os", "Os", "Os", "Os", "Os", "Os", "Os", "Os", "La", "La", "La", "La", "Os", "Os", "Os", "Os", "Os", "Os", "Os", "Os", "La", "La", "La", "La", "Os", "Os", "Os", "Os", "Os", "Os", "Os", "Os", "La", "La", "La", "La", "Os", "Os", "Os", "Os", "Os", "Os", "Os", "Os", "La", "La", "La", "La", "Os", "Os", "Os", "Os", "Os", "Os", "Os", "Os", "La", "La", "La", "La"], "cartesian_positions_angstrom": [[-6.479, 6.009, -17.168], [2.569, 7.316, -17.248], [-4.124, 10.59, -17.228], [-1.945, 9.575, -17.095], [0.415, 8.43, -17.118], [-1.886, 3.585, -17.101], [0.308, 2.471, -17.137], [-4.278, 4.897, -17.039], [0.454, 5.386, -16.261], [-4.404, 7.808, -15.66], [-1.622, 0.656, -15.624], [-6.836, 3.403, -15.815], [-1.388, 7.769, -15.226], [-0.206, 10.139, -15.189], [-3.626, 3.01, -15.243], [-2.461, 5.463, -15.189], [-5.655, 10.88, -15.329], [-7.588, 6.909, -15.064], [2.365, 4.53, -14.218], [0.921, 7.498, -13.463], [-0.747, 3.581, -13.567], [4.332, 7.786, -13.331], [-7.838, 5.135, -13.34], [-2.421, 10.205, -13.098], [-3.717, 1.339, -12.755], [-4.521, 4.575, -13.04], [-2.364, 6.98, -12.774], [-6.518, 7.172, -12.287], [2.265, 5.169, -11.49], [-6.865, 3.692, -11.072], [-2.155, 3.64, -10.718], [-3.915, 9.577, -9.984], [4.267, 9.729, -10.769], [-1.014, 9.386, -10.13], [0.128, 4.746, -9.507], [-4.658, 4.437, -9.296], [-4.767, 11.83, -8.34], [0.211, 2.255, -8.105], [-0.005, 7.21, -8.26], [-4.574, 7.055, -8.34], [-0.042, 11.282, -7.979], [2.323, 6.96, -6.598], [-2.207, 2.307, -6.571], [-2.298, 6.955, -6.602], [-2.502, 11.618, -6.603], [-6.745, 6.951, -6.528], [2.32, 9.278, -4.92], [-2.32, 4.639, -4.92], [-2.32, 9.278, -4.92], [-6.959, 4.639, -4.92], [-6.959, 9.278, -4.92], [-4.639, 9.278, -3.28], [0.0, 0.0, -3.28], [0.0, 4.639, -3.28], [0.0, 9.278, -3.28], [-4.639, 4.639, -3.28], [-4.639, 11.598, -1.64], [0.0, 2.32, -1.64], [0.0, 6.959, -1.64], [0.0, 11.598, -1.64], [-4.639, 6.959, -1.64], [-2.32, 6.959, 0.0], [-2.32, 11.598, 0.0], [-6.959, 6.959, 0.0], [2.32, 6.959, 0.0], [-2.32, 2.32, 0.0], [-2.32, 9.278, 1.64], [-6.959, 4.639, 1.64], [-6.959, 9.278, 1.64], [2.32, 9.278, 1.64], [-2.32, 4.639, 1.64], [0.0, 4.639, 3.28], [0.0, 9.278, 3.28], [-4.639, 4.639, 3.28], [-4.639, 9.278, 3.28], [0.0, 0.0, 3.28], [0.0, 6.959, 4.92], [0.0, 11.598, 4.92], [-4.639, 6.959, 4.92], [-4.639, 11.598, 4.92], [0.0, 2.32, 4.92], [-7.042, 6.839, 6.517], [2.354, 6.866, 6.53], [-2.335, 2.294, 6.586], [-2.271, 6.955, 6.445], [-2.294, 11.547, 6.645], [-2.27, 4.722, 8.172], [2.114, 9.193, 8.221], [2.242, 4.559, 8.219], [-6.935, 4.636, 8.335], [-2.22, 9.158, 8.445], [-4.554, 6.869, 9.076], [-4.792, 13.091, 9.748], [-0.089, 6.576, 9.74], [-4.775, 10.383, 9.686], [-4.586, 3.981, 10.6], [1.028, 10.568, 10.662], [-2.936, 6.32, 11.826], [0.255, 4.219, 11.833], [-1.924, 9.471, 12.065], [-5.059, 8.365, 11.959], [-1.034, 0.694, 12.234], [-2.332, 12.601, 12.292], [0.719, 7.828, 12.603], [-5.39, 11.358, 13.046], [-7.338, 6.403, 13.158], [-2.578, 3.528, 13.226], [2.5, 8.815, 14.563], [-4.38, 6.292, 14.41], [-3.442, 8.662, 14.445], [-2.258, 11.084, 14.587], [0.315, 4.085, 14.557], [-5.584, 4.064, 14.589], [1.362, 6.286, 14.713], [-0.905, 1.724, 14.802], [-1.492, 6.468, 15.13], [0.583, 10.773, 15.446], [-6.124, 8.66, 15.54], [-3.882, 13.316, 15.626], [-3.778, 4.538, 16.419], [-1.598, 3.515, 16.513], [3.112, 6.924, 16.57], [-6.235, 5.78, 16.51], [0.871, 2.288, 16.606], [-3.976, 10.428, 16.511], [-1.625, 9.172, 16.492], [0.639, 8.08, 16.611], [-1.589, 12.146, 17.648], [3.032, 9.834, 17.684], [-3.849, 7.433, 17.583], [0.759, 5.179, 17.709], [-2.124, 5.19, 18.661], [-6.738, 7.516, 18.735], [0.17, 9.85, 18.706], [-4.512, 12.151, 18.739], [-0.984, 7.478, 18.681], [-5.615, 9.8, 18.727], [-3.333, 2.857, 18.653], [-7.969, 5.211, 18.739], [-5.041, 5.173, 19.736], [-0.428, 2.877, 19.794], [-2.742, 9.799, 19.745], [1.902, 7.498, 19.82], [-0.458, 5.764, 20.864], [-5.07, 8.064, 20.858], [1.889, 10.399, 20.828], [-2.756, 12.734, 20.841], [-2.749, 6.897, 20.849], [1.917, 4.595, 20.884], [-0.437, 11.551, 20.793], [4.254, 9.232, 20.861], [-0.436, 8.646, 21.892], [-5.088, 10.993, 21.984], [-2.756, 3.998, 21.894], [-7.395, 6.35, 21.965], [-1.046, 1.67, 23.024], [-5.678, 4.002, 22.974], [1.251, 6.273, 23.022], [-3.33, 8.65, 22.926], [0.164, 4.072, 23.039], [-4.47, 6.318, 22.943], [2.472, 8.761, 23.002], [-2.173, 11.042, 22.933], [0.677, 10.983, 23.905], [-3.914, 13.326, 24.104], [-1.582, 6.306, 24.044], [-6.239, 8.648, 24.091]]}}], "notes_on_the_results": {"notes": ["in cell 1 the two interfaces together are rich in the semiconductor's anions, as the search could choose among a face's endings and add atoms; a real contact with fewer to draw on could have another barrier", "at electron barriers under 0.12 eV the Fermi level is inside r²SCAN's own conduction band, whose electrons may hold the barrier up", "in its cell the two crystals have mixed, so the interface isn't abrupt: the barrier there is that of the mixed layer found, and not of the contact's own crystal and face, and the interface energy includes the heat of that reaction, as far as this thin cell and short search let it go", "the search could add or remove atoms at the chemical potentials given, as if from a reservoir, and the interface energy includes what that gained; had the two crystals been their only source, with pure elements left over, the same cells would give −0.46 J/m², or less if those elements reacted in turn", "the calculated gap is 0.2 to 0.4 eV narrower than the measured one"]}, "run_times": ["structure search with the learned potential PET-MAD (167 atoms): 670 s on 16 vCPUs (Intel Xeon).", "r²SCAN relaxation in our DFT code (167 atoms): 1,189 s on 60 vCPUs (Intel Xeon).", "r²SCAN single point in our DFT code (167 atoms): 1,979 s on 60 vCPUs (AMD EPYC)."]}